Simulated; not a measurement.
{"formula": "Na2HfSnTe4", "space_group": "P2/m", "property": "optical response and colour of a metal", "method": {"name": "r²SCAN+rVV10", "program": "dft", "known_error": "In our tests on 21 metals, its reflectance near 633 nm missed the measured one by 4 percentage points in the median, but by 19 to 28 in copper, TiN and AuAl₂, and in an earlier test by 38 in VN."}, "notes": ["The spectrum is that of independent particles, without local fields or spin–orbit coupling. The free electrons' damping isn't calculated, but taken as 0.1 eV. The transitions between bands are smeared by 0.1 eV, and their lifetimes, which would smooth peaks and dips, are left out.", "A reflectance is a flat surface's at normal incidence, and the colour is that of its mirror reflection in daylight. They and ε are means over polarisations. The film is free-standing and has that mean ε, and the sunlight is AM1.5G. The sphere is far smaller than the wavelength, and a value for a range is a mean over photon energy. The dip is the lowest clear local minimum from 390 to 750 nm, and its place is only rough."], "caution": "The crystal's structure or ground state is in some doubt; see the notes after the results.", "structure": {"cell": {"a": 7.658, "b": 4.279, "c": 7.691, "beta": 107.84}, "sites": [["Na", "1a", 0, 0, 0], ["Na", "1e", 0.5, 0.5, 0], ["Hf", "1f", 0, 0.5, 0.5], ["Sn", "1g", 0.5, 0, 0.5], ["Te", "2m", 0.2252, 0, 0.7213], ["Te", "2n", 0.2351, 0.5, 0.2702]], "relaxed_in": "r²SCAN+rVV10", "starting_structure": "a calculated one from the Alexandria database"}, "values": {"unscreened_plasma_energy_of_free_electrons_eV": null, "polarisation_of_plasmon_and_onset": "none, as they are those of the mean ε", "lowest_plasmon_eV": null, "interband_onset_eV": 0.97, "reflectance_percent": {"450 nm": 33, "550 nm": 31, "633 nm": 37, "650 nm": 39}, "permittivity_at_633_nm": {"ε1": 5.0, "ε2": 6.1}, "dip_in_reflectance": {"wavelength_nm": 570, "reflectance_percent": 30}, "interband_ε2": {"0.5 eV": 0.49, "0.75 eV": 0.32, "1 eV": 1.3, "1.25 eV": 7.1, "1.5 eV": 14, "2 eV": 5.5, "3 eV": 7.2, "5 eV": 10}, "colour_CIELAB": {"L*": 64, "a*": 2, "b*": -2, "C*": 3}, "sunlight_absorbed_by_an_opaque_piece_percent": 63, "daylight_through_a_10_nm_film_percent": 54, "width_of_hyperbolic_range_eV": 0.0, "absorption_of_a_small_sphere_in_water_um2_per_um3": {"400 to 700 nm": 9.7, "700 to 1350 nm": 2.1}, "mean_interband_ε2_from_800_to_2500_nm": 4.4}, "ground_state": {"method": "r²SCAN+rVV10", "program": "dft", "energy_above_hull_meV_per_atom": 19, "magnetic_order": "none"}, "notes_on_the_results": {"notes": ["In this method it is a semimetal, whose few free carriers depend on how the Fermi level is smeared. Their plasma energy comes out about 0.3 eV (0.3 along b, 0.3 nearly perpendicular to the bc plane and 0.1 at 5° from c), which is too rough to count as a value, and the plasmon gets none either.", "Up to 8 eV, the mean ε₂ of the transitions between bands has local peaks of 17 at 1.6 eV and 14 at 4.2 eV. It first reaches 1 at 0.97 eV.", "At 633 nm, by axis, ε is −3.9 + 11i at 3° from a, 7.9 + 6.7i along b and 11 + 1.1i nearly perpendicular to the ab plane. Depending on the polarisation, the reflectance runs from 29 to 52%, a contrast of 24 points by the unrounded values.", "Between 0.5 and 5 eV, a small sphere of it in water absorbs with its most prominent peak at 2.04 eV, where its cross-section for each volume is 12 μm² per μm³ and ε is −1.1 + 7.7i for the polarisation that absorbs most. By 5 eV that cross-section has risen further, to 51. The sphere's plasmon needs ε₁ near −3.5 and a small ε₂.", "From 4.34 eV to 4.76 eV, ε₁ is negative for one polarisation and positive for another, and that is the widest of several such stretches. But to count as hyperbolic it has to be larger in size than ε₂ in both, and no such range is 0.05 eV wide. Within that stretch it comes nearest at 4.56 eV, where ε is −1.6 + 10i along b and 2.5 + 13i at 29° from c.", "The remaining notes are on the crystal's structure and ground state.", "The ground state's bands, in r²SCAN+rVV10, touch or overlap only slightly, and that functional can close a real gap."]}, "run_times": {"this_property": ["r²SCAN+rVV10 single point with independent-particle optics (8 atoms, 240 k-points, 120-point k-mesh for the optics, 131 bands, k·p interpolation between the k-points): 39 s on 16 vCPUs (Intel Xeon)."]}}